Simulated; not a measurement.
{"subject": "Diffusion of Zr along the Σ13 (31-40)[0001] symmetric tilt boundary of Ru (hcp)", "series": ["Solutes and the host's own atoms diffusing along the Σ13 (31-40)[0001] symmetric tilt boundary of Ru (hcp), in which the moving element changes", "Diffusion of Zr along grain boundaries of Ru (hcp), in which the boundary changes", "Diffusion of Zr along the Σ13 (31-40)[0001] symmetric tilt boundary of metals, in which the host changes"], "method": "Plane-wave PAW r²SCAN in our DFT code, at a cutoff of 450 eV, with no spin–orbit coupling, zero-point energy, tunnelling or entropy. The periodic cell has 144 sites and one defect, 8.5 Å from its images. Its size is fixed, as are the atoms at its second boundary, 12.0 Å away. The perfect crystal's cell has 96 sites, and meshes that are about as dense. A learned potential proposed the defect's forms and the hops between them, some of several atoms at once, within about 4.5 Å of the boundary. An optimiser of ours then relaxed on r²SCAN's forces the forms that might be lowest, and the forms and saddles of the lowest routes, aiming at 0.03 eV/Å, on 5 k-points and with a Gaussian smearing of 0.25 eV. Those runs had no spin. It passed by those of the host's hops that the potential, corrected by the case's DFT results, put about 0.3 eV or more under their route's top. Hops in which atoms pass from site to site in a ring round the cell were left out. Each relaxed hop was traced from end to end, in steps that move no atom by more than about 1 Å, so a short one may have no points but its ends and its top. No frequencies were calculated. Each energy is a single point on 30 k-points, with a search for lower electronic states, extrapolated from a smearing of 0.15 eV. There the program solves a few k-points and interpolates to the rest, and the search's trials take a coarser mesh. The other methods are such single points on r²SCAN's deciding structures, on 30 k-points, scaled to their own volume of Ru: PBEsol (360 eV, lengths × 0.9954) and RPBE (360 eV, lengths × 1.0116). Lengths, charges and moments are r²SCAN's. A route is a chain of hops that carries Zr on without end, at least partly along the named direction, and its migration barrier is its highest point over that defect's lowest form. A guest and its vacancy or extra atom travel together, within about half the cell's width, so routes on which they part are left out. Each activation energy counts from the lowest state in its own cell, so where the boundary binds the mover it can have a higher one than the crystal and still carry more. An activation energy adds the cost of forming that defect from the lowest state of Zr in the same cell, with the host's atoms taken from or given to the perfect crystal.", "known_errors": "In random cases without a gap, a second search, twice as hard and on another potential, changed the easiest direction's value by 0.03 eV on average (2% of the mean value), and by over 0.1 eV in 4 of 32, and the other direction's by 0.02 eV on average (1% of the mean value), and by over 0.1 eV in 3 of 32. In tests, mostly of metals' grain boundaries, a new search in a cell of about twice the area changed the easiest direction's value by 0.15 eV on average (8% of the mean value), and by over 0.1 eV in 7 of 12, and the other direction's by 0.13 eV on average (6% of the mean value), and by over 0.1 eV in 3 of 11. One ordered boundary or interface at 0 K isn't a real one, which is more disordered and has many routes.", "lab_check": "This sort missed its lab check, of activation energies in metals. Differences between guests in one metal were off by 0.41 eV, or 148% of their measured size. Differences between metals' self-diffusion were off by 0.50 eV, or 54% of their measured size. Most guests' measurements are of the triple product, which includes segregation, and were compared with the route's top over the guest in the perfect crystal. The median of three of our higher-energy boundaries stood for a polycrystal. Each was taken in its easiest direction, though a real polycrystal needs the harder ones too.", "clean_boundary": {"method": "r²SCAN", "crystal": "hcp", "sigma": 13, "disorientation_deg": 27.8, "work_of_separation_J_m2": 5.06, "roomiest_hole_radius_A": 1.99, "roomiest_hole_radius_in_the_bulk_A": 1.89, "repeat_in_coincidence_cells": 1, "found_by": "A search of 13,219 trials on interatomic potentials, ranked by the learned PET-MAD, varied the grains' slide, the boundary's number of atoms and its repeat, at the crystal's composition. r²SCAN relaxed the lowest candidates, and this is the lowest of those that ended soundly, or the simplest that ties with it."}, "doubts": ["Some of these results are doubtful; see the notes after them."], "in_the_perfect_crystal": [{"defect": "Zr on a site", "searched": {"PET-MAD": {"starts": 5, "forms": 1}, "r²SCAN": {"forms": 1}}, "forms": [{"form": "A", "Zr": {"neighbours_A": {"Ru": [2.71, 2.71, 2.71, 2.71, 2.71, 2.71, 2.76, 2.76, 2.76, 2.77, 2.77, 2.77]}, "next_atom_beyond_those_A": 3.77, "Voronoi_volume_A3": 14.5, "from_the_nearest_Ru_site_A": 0.0, "Bader_charge_e": 1.58}, "over_the_lowest_form_eV": {"r²SCAN": 0.0}}], "lowest_form_over_the_lowest_state_of_Zr_here_eV": {"r²SCAN": 0.0, "PBEsol": 0.0, "RPBE": 0.0}}, {"defect": "Zr in place of Ru, with one Ru vacancy", "searched": {"PET-MAD": {"starts": 40, "forms": 10, "paths": 38}, "r²SCAN": {"forms": 4, "paths": 3}}, "forms": [{"form": "A", "Zr": {"neighbours_A": {"Ru": [2.63, 2.63, 2.66, 2.66, 2.77, 2.77, 2.81, 2.89, 2.89, 2.89, 2.89]}, "next_atom_beyond_those_A": 3.56, "Voronoi_volume_A3": 16.4, "from_the_nearest_Ru_site_A": 0.29, "Bader_charge_e": 1.59}, "emptiest_Ru_site_before_it_was_emptied": {"neighbours_A": {"Ru": [2.64, 2.64, 2.64, 2.64, 2.64, 2.64, 2.7, 2.7, 2.7, 2.7, 2.7, 2.7]}, "next_atom_beyond_those_A": 3.78, "Voronoi_volume_A3": 13.5}, "nearest_atom_to_that_site_now_A": 2.35, "Zr_to_that_A": 2.35, "over_the_lowest_form_eV": {"r²SCAN": 0.0}}, {"form": "B", "Zr": {"neighbours_A": {"Ru": [2.65, 2.65, 2.68, 2.7, 2.72, 2.72, 2.81, 2.81, 2.86, 2.86, 2.99]}, "next_atom_beyond_those_A": 3.56, "Voronoi_volume_A3": 16.2, "from_the_nearest_Ru_site_A": 0.24, "Bader_charge_e": 1.58}, "emptiest_Ru_site_before_it_was_emptied": {"neighbours_A": {"Ru": [2.64, 2.64, 2.64, 2.64, 2.64, 2.64, 2.7, 2.7, 2.7, 2.7, 2.7, 2.7]}, "next_atom_beyond_those_A": 3.78, "Voronoi_volume_A3": 13.5}, "nearest_atom_to_that_site_now_A": 2.46, "Zr_to_that_A": 2.46, "over_the_lowest_form_eV": {"r²SCAN": 0.1}}, {"form": "C", "Zr": {"neighbours_A": {"Ru": [2.71, 2.71, 2.71, 2.71, 2.71, 2.72, 2.76, 2.76, 2.77, 2.77, 2.77, 2.77]}, "next_atom_beyond_those_A": 3.77, "Voronoi_volume_A3": 14.5, "from_the_nearest_Ru_site_A": 0.01, "Bader_charge_e": 1.57}, "emptiest_Ru_site_before_it_was_emptied": {"neighbours_A": {"Ru": [2.64, 2.64, 2.64, 2.64, 2.64, 2.64, 2.7, 2.7, 2.7, 2.7, 2.7, 2.7]}, "next_atom_beyond_those_A": 3.78, "Voronoi_volume_A3": 13.5}, "nearest_atom_to_that_site_now_A": 2.61, "Zr_to_that_A": 4.68, "over_the_lowest_form_eV": {"r²SCAN": 0.42}}], "lowest_form_over_the_lowest_state_of_Zr_here_eV": {"r²SCAN": 2.4, "PBEsol": 2.6, "RPBE": 2.27}, "main_hops": [{"hop": 1, "between_forms": ["B", "B"], "atoms_that_move_A": [["Zr", 2.22]], "Zr_at_the_top": {"neighbours_A": {"Ru": [2.48, 2.5, 2.51, 2.54, 2.94, 2.94, 2.94, 2.94]}, "next_atom_beyond_those_A": 3.5, "Voronoi_volume_A3": 17.7, "Bader_charge_e": 1.56}, "top_over_its_two_ends_eV": {"r²SCAN": [0.84, 0.84]}, "top_over_the_lowest_form_eV": {"r²SCAN": 0.94}}, {"hop": 2, "between_forms": ["B", "one that isn't listed"], "atoms_that_move_A": [["Ru", 2.63]], "Ru_at_the_top": {"neighbours_A": {"Ru": [2.4, 2.45, 2.45, 2.55, 2.8, 2.8, 2.89, 2.89]}, "next_atom_beyond_those_A": 3.32, "Voronoi_volume_A3": 16.8, "Bader_charge_e": 0.03}, "top_over_the_lowest_form_eV": {"r²SCAN": 2.29}}, {"hop": 3, "between_forms": ["B", "C"], "atoms_that_move_A": [["Ru", 2.6]], "Ru_at_the_top": {"neighbours_A": {"Ru": [2.39, 2.44, 2.44, 2.56, 2.81, 2.81, 2.82, 2.82]}, "next_atom_beyond_those_A": 3.44, "Voronoi_volume_A3": 16.7, "Bader_charge_e": 0.03}, "top_over_its_two_ends_eV": {"r²SCAN": [2.26, 1.94]}, "top_over_the_lowest_form_eV": {"r²SCAN": 2.35}}], "lowest_route_in_any_direction": {"hops_in_a_repeat": 6, "repeat_A": 2.7, "highest_hop": 3, "migration_barrier_eV": {"r²SCAN": 2.35, "PBEsol": 2.42, "RPBE": 2.16}}}, {"defect": "Zr as an interstitial, or on a site beside an interstitial Ru atom", "not_calculated": "The learned potential put this defect's forms, and any routes that it found, over 1 eV above another's."}], "at_the_boundary": [{"defect": "Zr on a site", "searched": {"PET-MAD": {"starts": 29, "forms": 13}, "r²SCAN": {"forms": 1}}, "forms": [{"form": "A", "Zr": {"height_A": 0.73, "neighbours_A": {"Ru": [2.72, 2.75, 2.85, 2.85, 2.87, 2.87, 2.87, 2.87, 2.9, 3.03, 3.03, 3.12, 3.16, 3.26, 3.45]}, "next_atom_beyond_those_A": 3.81, "Voronoi_volume_A3": 16.9, "from_the_nearest_Ru_site_A": 0.25, "Bader_charge_e": 1.65}, "over_the_lowest_form_eV": {"r²SCAN": 0.0}}], "lowest_form_over_the_lowest_state_of_Zr_here_eV": {"r²SCAN": 0.0, "PBEsol": 0.0, "RPBE": 0.0}}, {"defect": "Zr in place of Ru, with one Ru vacancy", "searched": {"PET-MAD": {"starts": 292, "forms": 253, "paths": 563}, "r²SCAN": {"forms": 12, "paths": 10, "further_tops_looked_at": 11}}, "forms": [{"form": "A", "Zr": {"height_A": 0.64, "neighbours_A": {"Ru": [2.74, 2.78, 2.79, 2.85, 2.85, 2.85, 2.97, 2.98, 3.05, 3.24, 3.27, 3.42, 3.42, 3.44]}, "next_atom_beyond_those_A": 3.67, "Voronoi_volume_A3": 18.7, "from_the_nearest_Ru_site_A": 0.65, "Bader_charge_e": 1.66}, "emptiest_Ru_site_before_it_was_emptied": {"height_A": 0.56, "neighbours_A": {"Ru": [2.4, 2.46, 2.55, 2.61, 2.61, 2.64, 2.64, 2.64, 2.83, 3.13, 3.13]}, "next_atom_beyond_those_A": 3.53, "Voronoi_volume_A3": 13.9}, "nearest_atom_to_that_site_now_A": 1.84, "Zr_to_that_A": 1.84, "over_the_lowest_form_eV": {"r²SCAN": 0.0}}, {"form": "B", "Zr": {"height_A": 0.47, "neighbours_A": {"Ru": [2.56, 2.63, 2.64, 2.77, 2.8, 2.82, 2.84, 2.84, 2.86, 3.0]}, "next_atom_beyond_those_A": 3.42, "Voronoi_volume_A3": 16.8, "from_the_nearest_Ru_site_A": 0.33, "Bader_charge_e": 1.55}, "emptiest_Ru_site_before_it_was_emptied": {"height_A": 0.56, "neighbours_A": {"Ru": [2.4, 2.46, 2.55, 2.61, 2.61, 2.64, 2.64, 2.64, 2.83, 3.13, 3.13]}, "next_atom_beyond_those_A": 3.53, "Voronoi_volume_A3": 13.9}, "nearest_atom_to_that_site_now_A": 2.24, "Zr_to_that_A": 2.32, "over_the_lowest_form_eV": {"r²SCAN": 1.09}}, {"form": "C", "Zr": {"height_A": 0.67, "neighbours_A": {"Ru": [2.61, 2.66, 2.7, 2.72, 2.8, 3.0, 3.02, 3.07, 3.2, 3.26, 3.28]}, "next_atom_beyond_those_A": 3.39, "Voronoi_volume_A3": 18.5, "from_the_nearest_Ru_site_A": 0.66, "Bader_charge_e": 1.62}, "emptiest_Ru_site_before_it_was_emptied": {"height_A": 0.67, "neighbours_A": {"Ru": [2.6, 2.61, 2.61, 2.64, 2.64, 2.66, 2.66, 2.68, 2.69, 2.69, 2.78]}, "next_atom_beyond_those_A": 3.67, "Voronoi_volume_A3": 13.8}, "nearest_atom_to_that_site_now_A": 1.99, "Zr_to_that_A": 1.99, "over_the_lowest_form_eV": {"r²SCAN": 1.19}}, {"form": "D", "Zr": {"height_A": 0.63, "neighbours_A": {"Ru": [2.6, 2.69, 2.69, 2.72, 2.74, 2.76, 2.79, 2.92, 2.93, 2.97, 2.99]}, "next_atom_beyond_those_A": 3.52, "Voronoi_volume_A3": 16.0, "from_the_nearest_Ru_site_A": 0.31, "Bader_charge_e": 1.59}, "emptiest_Ru_site_before_it_was_emptied": {"height_A": 0.56, "neighbours_A": {"Ru": [2.4, 2.46, 2.55, 2.61, 2.61, 2.64, 2.64, 2.64, 2.83, 3.13, 3.13]}, "next_atom_beyond_those_A": 3.53, "Voronoi_volume_A3": 13.9}, "nearest_atom_to_that_site_now_A": 1.49, "Zr_to_that_A": 4.16, "host_atoms_well_off_their_sites": 1, "over_the_lowest_form_eV": {"r²SCAN": 1.29}}, {"form": "E", "Zr": {"height_A": 0.63, "neighbours_A": {"Ru": [2.57, 2.67, 2.68, 2.72, 2.72, 2.76, 2.83, 2.99, 3.06, 3.11]}, "next_atom_beyond_those_A": 3.48, "Voronoi_volume_A3": 17.8, "from_the_nearest_Ru_site_A": 0.45, "Bader_charge_e": 1.58}, "emptiest_Ru_site_before_it_was_emptied": {"height_A": 0.87, "neighbours_A": {"Ru": [2.46, 2.61, 2.61, 2.7, 2.7, 2.81, 2.82, 2.83, 2.84, 2.92, 2.92, 3.11]}, "next_atom_beyond_those_A": 3.49, "Voronoi_volume_A3": 14.9}, "nearest_atom_to_that_site_now_A": 2.18, "Zr_to_that_A": 2.18, "over_the_lowest_form_eV": {"r²SCAN": 1.34}}, {"form": "F", "Zr": {"height_A": 0.59, "neighbours_A": {"Ru": [2.44, 2.56, 2.57, 2.7, 2.7, 2.74, 2.74, 2.75, 2.98, 3.07, 3.08]}, "next_atom_beyond_those_A": 3.42, "Voronoi_volume_A3": 15.0, "from_the_nearest_Ru_site_A": 0.11, "Bader_charge_e": 1.51}, "emptiest_Ru_site_before_it_was_emptied": {"height_A": 0.56, "neighbours_A": {"Ru": [2.4, 2.46, 2.55, 2.61, 2.61, 2.64, 2.64, 2.64, 2.83, 3.13, 3.13]}, "next_atom_beyond_those_A": 3.53, "Voronoi_volume_A3": 13.9}, "nearest_atom_to_that_site_now_A": 2.17, "Zr_to_that_A": 5.11, "over_the_lowest_form_eV": {"r²SCAN": 1.67}}, {"form": "G", "Zr": {"height_A": 0.65, "neighbours_A": {"Ru": [2.65, 2.68, 2.71, 2.71, 2.74, 2.74, 2.78, 2.78, 2.82, 2.82, 2.89]}, "next_atom_beyond_those_A": 3.64, "Voronoi_volume_A3": 15.3, "from_the_nearest_Ru_site_A": 0.15, "Bader_charge_e": 1.58}, "emptiest_Ru_site_before_it_was_emptied": {"height_A": 1.96, "neighbours_A": {"Ru": [2.6, 2.61, 2.61, 2.63, 2.63, 2.66, 2.66, 2.66, 2.66, 2.68, 2.81]}, "next_atom_beyond_those_A": 3.68, "Voronoi_volume_A3": 13.8}, "nearest_atom_to_that_site_now_A": 2.09, "Zr_to_that_A": 4.52, "over_the_lowest_form_eV": {"r²SCAN": 1.97}}, {"form": "H", "Zr": {"height_A": 0.61, "neighbours_A": {"Ru": [2.44, 2.5, 2.52, 2.68, 2.69, 2.77, 2.77, 2.8, 2.93, 3.08]}, "next_atom_beyond_those_A": 3.09, "Voronoi_volume_A3": 14.8, "from_the_nearest_Ru_site_A": 0.16, "Bader_charge_e": 1.49}, "emptiest_Ru_site_before_it_was_emptied": {"height_A": 0.56, "neighbours_A": {"Ru": [2.4, 2.46, 2.55, 2.61, 2.61, 2.64, 2.64, 2.64, 2.83, 3.13, 3.13]}, "next_atom_beyond_those_A": 3.53, "Voronoi_volume_A3": 13.9}, "nearest_atom_to_that_site_now_A": 2.19, "Zr_to_that_A": 4.26, "over_the_lowest_form_eV": {"r²SCAN": 1.97}}, {"form": "I", "Zr": {"height_A": 0.61, "neighbours_A": {"Ru": [2.46, 2.55, 2.55, 2.7, 2.7, 2.73, 2.73, 2.78, 2.94, 3.12, 3.13]}, "next_atom_beyond_those_A": 3.37, "Voronoi_volume_A3": 15.0, "from_the_nearest_Ru_site_A": 0.07, "Bader_charge_e": 1.51}, "emptiest_Ru_site_before_it_was_emptied": {"height_A": 0.87, "neighbours_A": {"Ru": [2.46, 2.61, 2.61, 2.7, 2.7, 2.81, 2.82, 2.83, 2.84, 2.92, 2.92, 3.11]}, "next_atom_beyond_those_A": 3.49, "Voronoi_volume_A3": 14.9}, "nearest_atom_to_that_site_now_A": 2.31, "Zr_to_that_A": 4.89, "over_the_lowest_form_eV": {"r²SCAN": 2.12}}], "lowest_form_over_the_lowest_state_of_Zr_here_eV": {"r²SCAN": 1.27, "PBEsol": 1.34, "RPBE": 1.22}, "main_hops": [{"hop": 1, "between_forms": ["C", "E"], "atoms_that_move_A": [["Zr", 1.55]], "Zr_at_the_top": {"height_A": 0.64, "neighbours_A": {"Ru": [2.53, 2.6, 2.61, 2.64, 2.88, 2.97, 3.03]}, "next_atom_beyond_those_A": 3.22, "Voronoi_volume_A3": 18.7, "Bader_charge_e": 1.59}, "top_over_its_two_ends_eV": {"r²SCAN": [0.21, 0.07]}, "top_over_the_lowest_form_eV": {"r²SCAN": 1.4}}, {"hop": 2, "between_forms": ["G", "D"], "atoms_that_move_A": [["Ru", 2.02]], "Ru_at_the_top": {"height_A": 1.17, "neighbours_A": {"Ru": [2.39, 2.46, 2.47, 2.57, 2.65, 2.68]}, "next_atom_beyond_those_A": 3.06, "Voronoi_volume_A3": 15.9, "Bader_charge_e": 0.04}, "top_over_its_two_ends_eV": {"r²SCAN": [0.18, 0.86]}, "top_over_the_lowest_form_eV": {"r²SCAN": 2.14}}, {"hop": 3, "between_forms": ["H", "B"], "atoms_that_move_A": [["Ru", 2.51], ["Zr", 2.41]], "Zr_at_the_top": {"height_A": 0.42, "neighbours_A": {"Ru": [2.4, 2.49, 2.67, 2.73, 2.74, 2.74, 2.81, 2.89, 2.97, 2.97]}, "next_atom_beyond_those_A": 3.35, "Voronoi_volume_A3": 15.7, "Bader_charge_e": 1.49}, "top_over_its_two_ends_eV": {"r²SCAN": [1.0, 1.88]}, "top_over_the_lowest_form_eV": {"r²SCAN": 2.97}}, {"hop": 4, "between_forms": ["I", "F"], "atoms_that_move_A": [["Ru", 2.73]], "Ru_at_the_top": {"height_A": 0.46, "neighbours_A": {"Ru": [2.39, 2.45, 2.45, 2.48, 2.67, 2.67, 2.82, 2.92, 2.92]}, "next_atom_beyond_those_A": 3.24, "Voronoi_volume_A3": 15.8, "Bader_charge_e": 0.0}, "top_over_its_two_ends_eV": {"r²SCAN": [0.89, 1.33]}, "top_over_the_lowest_form_eV": {"r²SCAN": 3.01}}], "lowest_route_along_[0001]": {"hops_in_a_repeat": 10, "repeat_A": {"[0001]": 4.26, "[5-720]": 0.0}, "highest_hop": 2, "migration_barrier_eV": {"r²SCAN": 2.14, "PBEsol": 2.37, "RPBE": 2.03}}, "lowest_route_along_[5-720]": {"hops_in_a_repeat": 22, "repeat_A": {"[0001]": 0.0, "[5-720]": 9.75}, "highest_hop": 4, "migration_barrier_eV": {"r²SCAN": 3.01, "PBEsol": 3.15, "RPBE": 2.81}}}, {"defect": "Zr as an interstitial, or on a site beside an interstitial Ru atom", "searched": {"PET-MAD": {"starts": 174, "forms": 88, "paths": 806}, "r²SCAN": {"forms": 19, "paths": 14, "further_tops_looked_at": 7}}, "forms": [{"form": "A", "Zr": {"height_A": 0.68, "neighbours_A": {"Ru": [2.74, 2.75, 2.87, 2.88, 2.88, 2.88, 2.95, 2.95, 2.96, 3.07, 3.07, 3.18, 3.27, 3.29, 3.46]}, "next_atom_beyond_those_A": 3.81, "Voronoi_volume_A3": 17.7, "from_the_nearest_Ru_site_A": 0.3, "Bader_charge_e": 1.66}, "Ru_atom_farthest_off_a_site": {"height_A": 0.43, "neighbours_A": {"Ru": [2.12, 2.44, 2.52, 2.56, 2.56, 2.58, 2.58, 2.59, 2.67]}, "next_atom_beyond_those_A": 3.31, "Voronoi_volume_A3": 12.6, "from_the_nearest_Ru_site_A": 1.47}, "Zr_to_that_A": 4.42, "host_atoms_well_off_their_sites": 1, "over_the_lowest_form_eV": {"r²SCAN": 0.0}}, {"form": "B", "Zr": {"height_A": 1.84, "neighbours_A": {"Ru": [2.42, 2.57, 2.64, 2.73, 2.79, 2.94, 3.01, 3.02]}, "next_atom_beyond_those_A": 3.27, "Voronoi_volume_A3": 17.3, "from_the_nearest_Ru_site_A": 1.52, "Bader_charge_e": 1.59}, "host_atoms_well_off_their_sites": 4, "over_the_lowest_form_eV": {"r²SCAN": 1.82}}, {"form": "C", "Zr": {"height_A": 2.01, "neighbours_A": {"Ru": [2.53, 2.65, 2.66, 2.66, 2.72, 2.72, 2.78, 2.83, 2.86, 2.86, 3.09, 3.17]}, "next_atom_beyond_those_A": 3.61, "Voronoi_volume_A3": 15.2, "from_the_nearest_Ru_site_A": 0.42, "Bader_charge_e": 1.54}, "Ru_atom_farthest_off_a_site": {"height_A": 0.48, "neighbours_A": {"Ru": [2.17, 2.41, 2.5, 2.56, 2.57, 2.6, 2.61, 2.67], "Zr": [2.65]}, "next_atom_beyond_those_A": 3.31, "Voronoi_volume_A3": 12.7, "from_the_nearest_Ru_site_A": 1.55}, "Zr_to_that_A": 2.65, "host_atoms_well_off_their_sites": 3, "over_the_lowest_form_eV": {"r²SCAN": 1.87}}, {"form": "D", "Zr": {"height_A": 0.35, "neighbours_A": {"Ru": [2.22, 2.48, 2.6, 2.61, 2.63, 2.68, 2.7, 2.7, 2.71]}, "next_atom_beyond_those_A": 3.31, "Voronoi_volume_A3": 13.9, "from_the_nearest_Ru_site_A": 1.36, "Bader_charge_e": 1.35}, "host_atoms_well_off_their_sites": 1, "over_the_lowest_form_eV": {"r²SCAN": 3.19}}], "lowest_form_over_the_lowest_state_of_Zr_here_eV": {"r²SCAN": 1.95, "PBEsol": 2.07, "RPBE": 1.83}, "main_hops": [{"hop": 1, "between_forms": ["B", "C"], "atoms_that_move_A": [["Zr", 1.33], ["Ru", 1.24], ["Ru", 0.98]], "Zr_at_the_top": {"height_A": 1.73, "neighbours_A": {"Ru": [2.43, 2.6, 2.61, 2.62, 2.64, 2.71, 2.78, 2.79]}, "next_atom_beyond_those_A": 3.36, "Voronoi_volume_A3": 15.9, "Bader_charge_e": 1.51}, "top_over_its_two_ends_eV": {"r²SCAN": [0.41, 0.36]}, "top_over_the_lowest_form_eV": {"r²SCAN": 2.23}}, {"hop": 2, "between_forms": ["one that isn't listed", "D"], "atoms_that_move_A": [["Ru", 2.29], ["Zr", 2.26], ["Ru", 1.52], ["Ru", 1.34], ["Ru", 1.29]], "Zr_at_the_top": {"height_A": 0.35, "neighbours_A": {"Ru": [2.22, 2.48, 2.6, 2.61, 2.63, 2.68, 2.7, 2.7, 2.71]}, "next_atom_beyond_those_A": 3.31, "Voronoi_volume_A3": 13.9, "Bader_charge_e": 1.35}, "top": "Its higher end, as no barrier was found between the two.", "top_over_the_lowest_form_eV": {"r²SCAN": 3.19}}, {"hop": 3, "between_forms": ["A", "D"], "atoms_that_move_A": [["Ru", 2.48], ["Ru", 2.39], ["Ru", 1.44], ["Zr", 1.06]], "Zr_at_the_top": {"height_A": 0.3, "neighbours_A": {"Ru": [2.24, 2.51, 2.57, 2.63, 2.66, 2.68, 2.69, 2.73, 2.76]}, "next_atom_beyond_those_A": 3.25, "Voronoi_volume_A3": 14.2, "Bader_charge_e": 1.39}, "top_over_its_two_ends_eV": {"r²SCAN": [3.25, 0.06]}, "top_over_the_lowest_form_eV": {"r²SCAN": 3.25}}], "lowest_route_along_[0001]": {"hops_in_a_repeat": 6, "repeat_A": {"[0001]": 4.26, "[5-720]": 0.0}, "highest_hop": 1, "migration_barrier_eV": {"r²SCAN": 2.23, "PBEsol": 2.29, "RPBE": 2.09}}, "lowest_route_along_[5-720]": {"hops_in_a_repeat": 18, "repeat_A": {"[0001]": 0.0, "[5-720]": 9.75}, "highest_hop": 3, "migration_barrier_eV": {"r²SCAN": 3.25, "PBEsol": 3.2, "RPBE": 3.05}}}], "result": {"in the perfect crystal": {"carried_in_r²SCAN_by": "Zr in place of Ru, with one Ru vacancy", "activation_energy_eV": {"r²SCAN": 4.75, "PBEsol": 5.02, "RPBE": 4.43}}, "along [0001]": {"carried_in_r²SCAN_by": "Zr in place of Ru, with one Ru vacancy", "activation_energy_eV": {"r²SCAN": 3.42, "PBEsol": 3.71, "RPBE": 3.25}}, "along [5-720]": {"carried_in_r²SCAN_by": "Zr in place of Ru, with one Ru vacancy", "activation_energy_eV": {"r²SCAN": 4.28, "PBEsol": 4.5, "RPBE": 4.03}}, "segregation_energy_eV_negative_if_bound": {"r²SCAN": -1.81, "PBEsol": -1.88, "RPBE": -1.7}, "easiest_top_over_the_lowest_state_in_the_perfect_crystal_eV": {"r²SCAN": 1.61, "PBEsol": 1.83, "RPBE": 1.55}, "easiest_direction_less_the_perfect_crystal_eV": {"r²SCAN": -1.33, "PBEsol": -1.31, "RPBE": -1.17}, "agreement": "The methods agree on the sign. In r²SCAN, PBEsol and RPBE the activation energy is lower along the boundary. They span 0.16 eV, or 12% of the largest.", "with_the_segregation_energy_counted": {"about": "That difference plus the segregation energy is the change in the activation energy of the flux of Zr, while it's dilute and in equilibrium with the perfect crystal. A strongly bound one soon fills its sites, and then gains less.", "easiest_direction_less_the_perfect_crystal_eV": {"r²SCAN": -3.15, "PBEsol": -3.2, "RPBE": -2.88}, "agreement": "The methods agree on the sign. In r²SCAN, PBEsol and RPBE that flux has a lower activation energy along the boundary. They span 0.32 eV, or 10% of the largest."}, "second_code": "On the same structures and the relaxations' k-points, r²SCAN gives the easiest route a migration barrier of 2.12 eV in our DFT code and 2.12 eV in VASP, 0% apart.", "log10_rates": {"about": "The common logarithm of (kT/h) exp(−E/kT), per second, with that activation energy as E. The prefactor is assumed, and entropies and correlation are left out, so it may be off by a few powers of ten.", "at_100_C": {"easiest direction": {"r²SCAN": -33.3, "PBEsol": -37.2, "RPBE": -31.0, "spread": 6.2}, "perfect crystal": {"r²SCAN": -51.3, "PBEsol": -54.9, "RPBE": -46.9, "spread": 8.0}}, "at_400_C": {"easiest direction": {"r²SCAN": -12.5, "PBEsol": -14.6, "RPBE": -11.2, "spread": 3.4}, "perfect crystal": {"r²SCAN": -22.4, "PBEsol": -24.4, "RPBE": -20.0, "spread": 4.4}}}}, "structures": {"of": "Zr in place of Ru, with one Ru vacancy, at the boundary, relaxed in r²SCAN", "cell_A": [[8.5247, 0.0, 0.0], [4.2623, 9.7498, 0.0], [0.0, 0.0, 23.9904]], "boundary_at_z_A": 12.0, "symbols": "Ru Ru Ru Ru Ru Ru Ru Ru Ru Ru Ru Ru Ru Ru Ru Ru Ru Ru Ru Ru Ru Ru Ru Ru Ru Ru Ru Ru Ru Ru Ru Ru Ru Ru Ru Ru Ru Ru Ru Ru Ru Ru Ru Ru Ru Ru Ru Ru Ru Ru Ru Ru Ru Ru Ru Ru Ru Ru Ru Ru Ru Ru Ru Ru Ru Ru Ru Ru Ru Ru Ru Ru Ru Ru Ru Ru Ru Ru Ru Ru Ru Ru Ru Ru Ru Ru Ru Ru Ru Ru Ru Ru Ru Ru Ru Ru Ru Ru Ru Ru Ru Ru Ru Ru Ru Ru Ru Ru Ru Ru Ru Ru Ru Ru Ru Ru Ru Ru Ru Ru Ru Ru Ru Ru Ru Ru Ru Ru Ru Ru Ru Ru Ru Ru Ru Ru Ru Ru Ru Ru Ru Ru Zr", "lowest_form_A": [[3.2, 2.25, 0.56], [1.07, 8.08, 0.67], [3.2, 9.56, 0.87], [1.07, 5.43, 0.98], [3.2, 6.9, 1.82], [1.07, 2.8, 1.96], [1.07, 7.67, 22.03], [3.2, 2.03, 22.17], [1.07, 0.56, 23.01], [3.2, 4.69, 23.12], [1.07, 3.2, 23.32], [3.2, 7.13, 23.43], [7.46, 2.25, 0.56], [5.33, 8.08, 0.67], [7.46, 9.56, 0.87], [5.33, 5.43, 0.98], [7.46, 6.9, 1.82], [5.33, 2.8, 1.96], [5.33, 7.67, 22.03], [7.46, 2.03, 22.17], [5.33, 0.56, 23.01], [7.46, 4.69, 23.12], [5.33, 3.2, 23.32], [7.46, 7.13, 23.43], [3.2, 4.31, 2.22], [1.07, 0.19, 2.49], [3.2, 1.64, 3.04], [1.07, 7.28, 3.24], [3.2, 8.79, 3.58], [1.07, 4.68, 3.75], [3.2, 6.15, 4.33], [1.07, 2.04, 4.54], [3.19, 3.55, 4.87], [1.07, 9.18, 5.08], [3.2, 0.91, 5.62], [1.07, 6.55, 5.83], [3.2, 8.06, 6.19], [1.07, 3.93, 6.4], [3.2, 5.42, 6.92], [1.07, 1.3, 7.13], [3.2, 2.8, 7.46], [1.07, 8.46, 7.69], [3.2, 0.19, 8.28], [1.07, 5.81, 8.41], [3.19, 7.31, 8.77], [1.07, 3.17, 8.94], [3.22, 4.67, 9.51], [1.07, 0.54, 9.85], [1.07, 7.69, 10.18], [3.18, 9.19, 11.02], [3.2, 6.54, 11.34], [3.17, 2.08, 10.09], [1.07, 7.5, 12.54], [3.18, 1.72, 12.6], [1.07, 0.22, 12.77], [3.28, 4.36, 13.05], [1.07, 2.85, 13.7], [3.19, 6.95, 13.96], [1.07, 5.45, 14.24], [3.2, 9.57, 14.45], [1.07, 8.12, 15.03], [3.2, 2.46, 15.21], [1.07, 0.96, 15.54], [3.2, 5.07, 15.75], [1.07, 3.58, 16.25], [3.2, 7.71, 16.52], [1.07, 6.2, 16.86], [3.2, 0.56, 17.06], [1.07, 8.83, 17.61], [3.19, 3.19, 17.79], [1.07, 1.68, 18.16], [3.2, 5.81, 18.37], [1.07, 4.32, 18.9], [3.2, 8.43, 19.12], [1.07, 6.93, 19.46], [3.2, 1.28, 19.66], [1.07, 9.56, 20.24], [3.2, 3.92, 20.4], [1.07, 2.42, 20.75], [3.2, 6.52, 20.95], [1.07, 5.07, 21.5], [3.2, 9.19, 21.77], [7.46, 4.31, 2.22], [5.33, 0.19, 2.49], [7.46, 1.64, 3.04], [5.33, 7.28, 3.24], [7.46, 8.79, 3.58], [5.33, 4.68, 3.75], [7.46, 6.15, 4.33], [5.33, 2.04, 4.54], [7.46, 3.55, 4.87], [5.33, 9.19, 5.08], [7.46, 0.91, 5.62], [5.33, 6.55, 5.82], [7.46, 8.06, 6.19], [5.33, 3.94, 6.38], [7.46, 5.42, 6.92], [5.33, 1.3, 7.14], [7.46, 2.8, 7.46], [5.33, 8.48, 7.72], [7.46, 0.19, 8.28], [5.33, 5.82, 8.41], [7.46, 7.31, 8.77], [5.33, 3.2, 8.96], [7.43, 4.67, 9.51], [5.33, 0.57, 9.8], [7.48, 2.08, 10.09], [5.33, 7.68, 10.18], [7.48, 9.19, 11.02], [5.33, 5.09, 11.19], [7.46, 6.54, 11.34], [5.33, 2.64, 11.43], [5.33, 7.49, 12.56], [7.48, 1.72, 12.6], [5.33, 0.25, 12.83], [7.38, 4.36, 13.05], [5.33, 2.83, 13.83], [7.47, 6.95, 13.96], [5.33, 5.47, 14.27], [7.46, 9.57, 14.45], [5.33, 8.13, 15.02], [7.46, 2.46, 15.21], [5.33, 0.96, 15.56], [7.46, 5.07, 15.75], [5.33, 3.59, 16.3], [7.46, 7.71, 16.52], [5.33, 6.2, 16.86], [7.46, 0.56, 17.06], [5.33, 8.83, 17.6], [7.47, 3.19, 17.79], [5.33, 1.69, 18.16], [7.46, 5.81, 18.37], [5.33, 4.32, 18.91], [7.46, 8.43, 19.12], [5.33, 6.93, 19.46], [7.46, 1.28, 19.66], [5.33, 9.56, 20.24], [7.46, 3.92, 20.4], [5.33, 2.41, 20.75], [7.46, 6.52, 20.95], [5.33, 5.07, 21.5], [7.46, 9.19, 21.77], [1.07, 4.46, 11.36]], "top_of_the_easiest_route_A": [[3.2, 2.25, 0.56], [1.07, 8.08, 0.67], [3.2, 9.56, 0.87], [1.07, 5.43, 0.98], [3.2, 6.9, 1.82], [1.07, 2.8, 1.96], [1.07, 7.67, 22.03], [3.2, 2.03, 22.17], [1.07, 0.56, 23.01], [3.2, 4.69, 23.12], [1.07, 3.2, 23.32], [3.2, 7.13, 23.43], [7.46, 2.25, 0.56], [5.33, 8.08, 0.67], [7.46, 9.56, 0.87], [5.33, 5.43, 0.98], [7.46, 6.9, 1.82], [5.33, 2.8, 1.96], [5.33, 7.67, 22.03], [7.46, 2.03, 22.17], [5.33, 0.56, 23.01], [7.46, 4.69, 23.12], [5.33, 3.2, 23.32], [7.46, 7.13, 23.43], [3.2, 4.31, 2.23], [1.06, 0.18, 2.49], [3.19, 1.63, 3.04], [1.06, 7.28, 3.24], [3.19, 8.78, 3.59], [1.06, 4.68, 3.75], [3.19, 6.14, 4.32], [1.06, 2.04, 4.54], [3.19, 3.54, 4.9], [1.06, 9.18, 5.09], [3.19, 0.92, 5.64], [1.06, 6.54, 5.84], [3.19, 8.06, 6.19], [1.05, 3.93, 6.39], [3.19, 5.4, 6.93], [1.07, 1.29, 7.16], [3.18, 2.79, 7.49], [1.06, 8.45, 7.67], [3.19, 0.18, 8.28], [1.06, 5.79, 8.44], [3.19, 7.3, 8.76], [0.93, 3.24, 8.96], [3.17, 4.5, 9.49], [1.04, 0.51, 9.78], [1.0, 7.7, 10.17], [3.2, 9.22, 11.0], [1.04, 4.62, 11.35], [2.3, 2.35, 10.82], [1.0, 7.54, 12.55], [3.24, 1.55, 12.87], [1.03, 0.21, 12.83], [3.24, 4.23, 13.11], [1.04, 2.9, 13.56], [3.21, 6.97, 13.96], [1.08, 5.46, 14.18], [3.21, 9.58, 14.48], [1.1, 8.11, 15.05], [3.2, 2.49, 15.2], [1.07, 0.97, 15.52], [3.21, 5.06, 15.74], [1.07, 3.59, 16.23], [3.21, 7.72, 16.52], [1.08, 6.19, 16.86], [3.21, 0.58, 17.06], [1.07, 8.84, 17.61], [3.2, 3.2, 17.8], [1.08, 1.7, 18.15], [3.21, 5.81, 18.38], [1.07, 4.32, 18.89], [3.2, 8.44, 19.12], [1.07, 6.94, 19.45], [3.2, 1.29, 19.66], [1.07, 9.56, 20.24], [3.2, 3.92, 20.4], [1.07, 2.42, 20.74], [3.2, 6.52, 20.94], [1.07, 5.07, 21.5], [3.2, 9.19, 21.78], [7.46, 4.31, 2.22], [5.32, 0.18, 2.49], [7.46, 1.63, 3.04], [5.33, 7.28, 3.24], [7.46, 8.78, 3.58], [5.32, 4.67, 3.76], [7.46, 6.15, 4.33], [5.32, 2.04, 4.54], [7.45, 3.55, 4.87], [5.32, 9.19, 5.09], [7.45, 0.91, 5.63], [5.32, 6.54, 5.84], [7.44, 8.07, 6.21], [5.32, 3.93, 6.38], [7.45, 5.4, 6.92], [5.3, 1.28, 7.16], [7.43, 2.79, 7.43], [5.32, 8.46, 7.7], [7.45, 0.16, 8.26], [5.3, 5.78, 8.45], [7.46, 7.29, 8.74], [5.39, 3.22, 8.96], [7.45, 4.67, 9.53], [5.36, 0.5, 9.75], [7.42, 2.07, 10.14], [5.4, 7.67, 10.17], [7.46, 9.17, 11.02], [5.44, 4.86, 11.26], [7.48, 6.52, 11.34], [4.83, 2.4, 11.25], [5.42, 7.52, 12.56], [7.47, 1.76, 12.51], [5.4, 0.23, 12.85], [7.48, 4.38, 13.06], [5.42, 2.88, 13.68], [7.47, 6.97, 13.99], [5.33, 5.46, 14.22], [7.47, 9.5, 14.55], [5.33, 8.12, 15.04], [7.49, 2.48, 15.16], [5.36, 0.98, 15.53], [7.48, 5.08, 15.74], [5.34, 3.59, 16.27], [7.47, 7.69, 16.54], [5.33, 6.19, 16.86], [7.48, 0.59, 17.05], [5.34, 8.85, 17.6], [7.48, 3.2, 17.78], [5.34, 1.7, 18.15], [7.47, 5.8, 18.37], [5.34, 4.32, 18.9], [7.47, 8.44, 19.13], [5.34, 6.94, 19.46], [7.47, 1.29, 19.66], [5.33, 9.57, 20.24], [7.47, 3.92, 20.4], [5.33, 2.42, 20.75], [7.46, 6.52, 20.95], [5.33, 5.07, 21.5], [7.46, 9.19, 21.78], [3.17, 6.34, 11.36]]}, "notes_on_the_results": {"doubts": ["For Zr as an interstitial, or on a site beside an interstitial Ru atom, at the boundary: its highest hop along [5-720] moves 4 atoms at once, by 7.4 Å in all, in a cell only 8.5 Å wide, so its barrier may depend on that width."]}, "run_times": ["search for forms and paths on the learned potential PET-MAD, 29 runs (95 to 145 atoms): 2 to 2,544 s each on 8 vCPUs (AMD EPYC, AMD EPYC 9755, Intel Xeon).", "search for forms and paths on the learned potential PET-MAD, 3 runs (143 to 145 atoms): 69 to 3,652 s each on 16 vCPUs (AMD EPYC, AMD EPYC 9755, Intel Xeon).", "force constants on the learned potential PET-MAD, from which DFT's optimiser starts, 21 runs (143 to 145 atoms): 34 to 310 s each on 8 vCPUs (AMD EPYC, AMD EPYC 9755, Intel Xeon).", "r²SCAN relaxations of forms, paths and saddles in our DFT code, 27 runs (143 to 145 atoms): 13 to 201 s each on one H100.", "r²SCAN single point, with a search for lower electronic states, in our DFT code, 21 runs (143 to 145 atoms): 53 to 72 s each on one H100.", "PBEsol stresses of the perfect crystal, for its lattice, in our DFT code (2 atoms): 13 s on 16 vCPUs (AMD EPYC).", "PBEsol single point, with a search for lower electronic states, in our DFT code, 9 runs (143 to 145 atoms): 23 to 49 s each on one H100.", "RPBE stresses of the perfect crystal, for its lattice, in our DFT code (2 atoms): 13 s on 16 vCPUs (AMD EPYC).", "RPBE single point, with a search for lower electronic states, in our DFT code, 9 runs (143 to 145 atoms): 25 to 34 s each on one H100.", "r²SCAN single point, with a search for lower electronic states, in our DFT code (144 atoms): 60 s on one H200.", "PBEsol single point, with a search for lower electronic states, in our DFT code (144 atoms): 22 s on one H200.", "RPBE single point, with a search for lower electronic states, in our DFT code (144 atoms): 25 s on one H200.", "r²SCAN relaxations of forms, paths and saddles in our DFT code, 8 runs (95 to 96 atoms): 235 to 656 s each on 8 vCPUs (AMD EPYC 9755).", "r²SCAN single point, with a search for lower electronic states, in our DFT code, 8 runs (95 to 96 atoms): 676 to 1,275 s each on 8 vCPUs (AMD EPYC, AMD EPYC 9755, Intel Xeon 6975P-C).", "PBEsol single point, with a search for lower electronic states, in our DFT code, 4 runs (95 to 96 atoms): 238 to 504 s each on 8 vCPUs (AMD EPYC, AMD EPYC 9755).", "RPBE single point, with a search for lower electronic states, in our DFT code, 4 runs (95 to 96 atoms): 251 to 564 s each on 8 vCPUs (AMD EPYC, AMD EPYC 9755)."]}